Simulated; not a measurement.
{"material": "amorphous Sn₅₀In₂₉Mg₂₁ oxide", "family": "amorphous oxide semiconductors", "design": {"base": "Sn", "second": "Mg", "second_percent": 21, "third": "In", "third_percent": 29, "fourth": null, "fourth_percent": 0}, "nominal_atomic_percent": {"In": 10.96, "Mg": 7.94, "O": 62.19, "Sn": 18.9}, "method": "The learned potential PET-MAD-S 1.6 cooled 6 melts of about 100 atoms (starting temperature 3400 to 4000 K) at 74 to 87 K/ps, with its pressure corrected to DFT's, to 45% of their starting temperature, and then to 300 K in a few ps. r²SCAN+rVV10 then relaxed each glass's atoms and volume at 0 K. Springs kept the hot anions from pairing. So fast a quench leaves more disorder than a real glass has, and the composition may really crystallise or unmix. VASP then calculated the cells in r²SCAN+rVV10 at one k-point, without spin. A cell counts as relaxed if no force is over 0.15 eV/Å. A learned potential proposes how the ions follow a strain or a field, and directions in which it slides are pinned. That can leave one cell's modulus a fifth too high. The moduli are Voigt's averages, an upper bound. Neighbours are counted within 1.32 times the cation's usual distance to its three nearest anions, and their means are over the cations. The mean bond length averages each kind of bond's median. The formation energy is from the elements' crystals and molecules, whose runs had their own cutoff and k-meshes, with no correction. The electrons' responses are plain r²SCAN's. ε∞ is from our DFT code, by perturbation theory on a 3×3×3 mesh, with the cells as VASP had relaxed them. The ions' part of κ is VASP's, with Born charges from a finite field at one k-point. The spectrum is VASP's, of independent electrons on a 3×3×3 mesh, with the empty bands raised by HSE06's shift. Tauc's line is fitted where α is 30,000 to 200,000 per cm, and no gap is given where it ends well below the cells' lowest transitions. The index is at 633 nm, from our DFT code's ε∞, with that spectrum's dispersion.", "check_against_measurements": {"summary": "Against measurements on dense films and bulk glasses of oxides and oxynitrides, this method's mean error, and its root-mean-square error in a change, were: density 1% low and 5% (45 cases); Young's modulus 18% low and 21% (29 cases); index 1% high and 3% (34 cases); dielectric constant κ 3% low and 37% (76 cases); Tauc gap 13% low and 23% (31 cases, and 1 with no value). Over amorphous materials of all sorts, they were 1% high and 2% for 50 bond lengths, and 1% high and 13% for 53 coordination numbers. No formation energy or thermal conductivity was compared. Those cases had ε∞ from VASP's finite field at one k-point, so the index and κ with our DFT code's ε∞ haven't been compared with measurements.", "properties": {"density": {"bar": "met", "least_change_taken_as_resolved": "12%"}, "Young's modulus": {"bar": "missed, with an error in a change of 21% (23% among films), against a bar of 11% and 64% for predicting no change", "least_change_taken_as_resolved": "26%"}, "refractive index": {"bar": "missed, with an error in a change of 4.1% among films, against a bar of 3.5% and 19% for predicting no change", "least_change_taken_as_resolved": "7%"}, "dielectric constant κ": {"bar": "missed, with an error in a change of 37% (45% among films), against a bar of 15% and 90% for predicting no change", "least_change_taken_as_resolved": "57%"}, "mean bond length": {"bar": "missed, with an error in a change of 2.7% among films, against a bar of 2% and 22% for predicting no change", "least_change_taken_as_resolved": "4%"}, "mean coordination number": {"bar": "missed, with an error in a change of 13% (15% among films), against a bar of 10% and 69% for predicting no change", "least_change_taken_as_resolved": "17%"}}}, "density_g_per_cm3": {"mean": 6.16, "standard_error": 0.038, "cells": 6}, "youngs_modulus_gpa": {"mean": 130.163, "standard_error": 5.644, "cells": 6}, "refractive_index": {"mean": 2.077, "standard_error": 0.005, "cells": 4}, "static_dielectric_constant": {"mean": 14.658, "standard_error": 0.619, "cells": 4}, "mean_coordination": {"mean": 5.671, "standard_error": 0.022, "cells": 6}, "mean_bond_length_angstrom": {"mean": 2.095, "standard_error": 0.002, "cells": 6}, "formation_energy_ev_per_atom": {"mean": -1.961, "standard_error": 0.007, "cells": 6}, "reuss_lower_bound_on_youngs_modulus_gpa": 119.622, "neighbours": {"In": {"O": {"number": 5.864, "median_distance_angstrom": 2.174}}, "Mg": {"O": {"number": 5.229, "median_distance_angstrom": 2.058}}, "O": {"In": {"number": 1.032, "median_distance_angstrom": 2.174}, "Mg": {"number": 0.669, "median_distance_angstrom": 2.058}, "Sn": {"number": 1.747, "median_distance_angstrom": 2.062}}, "Sn": {"O": {"number": 5.746, "median_distance_angstrom": 2.062}}}, "notes_on_the_results": {"remarks": ["HSE06's highest filled and lowest empty levels at Γ, which may be a defect's, lie 2.66, 2.51, 2.48, 2.55 eV apart in the cells. It puts the six levels on each side of the gap 1.10 eV further apart, on average, than r²SCAN does.", "No Tauc gap is given, since the fitted line ends below the cells' lowest transitions.", "The cells' own indices are 2.067, 2.079, 2.073, 2.088, and those cells' mean density is 6.185 g/cm³."]}, "run_times": ["r²SCAN response to a field in our DFT code, 4 runs (98 to 103 atoms): 27 to 36 s each on one H100."]}